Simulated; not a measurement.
{"material": "monolayer InSe on Al(111)", "family": "contacts to monolayer semiconductors", "design": {"channel": "InSe", "contact": "Al", "face": null}, "system": "monolayer InSe on Al(111)", "channel": "InSe", "contact": "Al", "contact_structure": "fcc", "contact_face": "(111)", "method": "One unstrained sheet on a slab of the contact, relaxed in r²SCAN+rVV10 by our DFT code, with 0.1 eV of Gaussian smearing, from a structure that the learned potential PET-MAD had chosen and relaxed. The free sheet's HSE06 band edges, with spin–orbit shifts from r²SCAN in VASP, are placed by the electrostatic potential at the sheet's innermost atoms. The values are the cells' weighted mean.", "check_against_measurements": {"summary": "Against published spectra of 18 monolayers on clean conductors (such as those of Bruix et al.), hole barriers were 0.20 eV off (root mean square, and 0.64 at worst), and the change from one channel to another 0.13 eV off, while three monolayer transistors' electron barriers (Xing et al. and Liu et al.) were 0.16 to 0.63 eV under the calculated ones. The change from one contact to another is much less sure: in those spectra it was 0.23 eV off, no better than predicting no change (0.20), and in devices, mostly of thicker flakes that were calculated as one sheet, it was 0.34 eV off against 0.42, a gain that rests on one laboratory's series, with only 5 of 14 large calculated changes measured at half their size or more. One more measured contact gave no result, as its relaxation didn't settle. A later comparison, with one spectrum each of MoSSe, WSSe, PtTe₂, phosphorene, arsenene and PbI₂ (such as that of Sakano et al.), was worse: their hole barriers were 0.38 eV off (0.73 for phosphorene), and a change of channel 0.41 eV, against 0.73 for predicting none. Beyond those, only the dichalcogenides of Mo and W, PtSe₂, InSe and GaSe were compared. The other properties, the metallic compounds and most of the other contacts weren't.", "properties": {"electron barrier": {"bar": "missed, with an error of 0.23 eV in a change of contact in spectra, against 0.20 for predicting no change, though it met the bar in devices and, over all the spectra, for a change of channel", "least_change_taken_as_resolved": "0.45 eV"}, "hole barrier": {"bar": "missed, with an error of 0.23 eV in a change of contact in spectra, against 0.20 for predicting no change, though it met the bar in devices and, over all the spectra, for a change of channel", "least_change_taken_as_resolved": "0.45 eV"}}, "failed": {"a barrier's change between two contacts, against spectra": "an error in a change of 0.23 eV, against a bar of 0.40 and 0.20 for predicting no change, though it beat that against devices"}}, "limits": "This is an ideal, clean and static contact to an undoped sheet, unlike a metal that is evaporated straight onto one. The free sheet's edges are moved rigidly, which leaves out the contact's screening of the gap and the mixing of their states. Barriers read from transistors can be far lower. Only pure Fe, Co and Ni have spin, and no charge density wave is looked for, though a contact's free top layer can relax into one. The sheet can shift one thin slab's work function by up to about 0.3 eV.", "definitions": "The electron barrier is the sheet's conduction edge less the Fermi level, and the hole barrier the Fermi level less its valence edge. The spacing is between the two facing planes of atoms. The work of separation parts the two without letting either relax.", "free_sheet": {"structure": "GaSe type", "lattice_A": [4.007, 4.007], "ionisation_energy_eV": 6.473, "electron_affinity_eV": 4.061}, "values": {"electron_barrier_eV": 0.203, "hole_barrier_eV": 2.209, "work_function_of_slab_underside_eV": 4.156, "vacuum_level_change_on_adding_sheet_eV": 0.145, "rigid_work_of_separation_J_per_m2": 0.343, "spacing_between_outer_planes_A": 3.239}, "cells": [{"contact_thickness": "4 planes", "contact_strains": [-0.0222, -0.0222], "area_A2": 125.15, "weight": 0.5, "values": {"electron_barrier_eV": 0.168, "hole_barrier_eV": 2.244, "work_function_of_slab_underside_eV": 4.109, "vacuum_level_change_on_adding_sheet_eV": 0.171, "rigid_work_of_separation_J_per_m2": 0.346, "spacing_between_outer_planes_A": 3.213}, "largest_force_eV_per_A": 0.037, "structure_from_learned_potential": {"cell_A": [[12.021, 0.0, 0.0], [-6.011, 10.411, 0.0], [0.0, 0.0, 29.513]], "symbols": ["In", "In", "Se", "Se", "In", "In", "Se", "Se", "In", "In", "Se", "Se", "In", "In", "Se", "Se", "In", "In", "Se", "Se", "In", "In", "Se", "Se", "In", "In", "Se", "Se", "In", "In", "Se", "Se", "In", "In", "Se", "Se", "Al", "Al", "Al", "Al", "Al", "Al", "Al", "Al", "Al", "Al", "Al", "Al", "Al", "Al", "Al", "Al", "Al", "Al", "Al", "Al", "Al", "Al", "Al", "Al", "Al", "Al", "Al", "Al", "Al", "Al", "Al", "Al", "Al", "Al", "Al", "Al", "Al", "Al", "Al", "Al", "Al", "Al", "Al", "Al", "Al", "Al", "Al", "Al", "Al", "Al", "Al", "Al", "Al", "Al", "Al", "Al", "Al", "Al", "Al", "Al", "Al", "Al", "Al", "Al", "Al", "Al", "Al", "Al", "Al", "Al", "Al", "Al", "Al", "Al", "Al", "Al"], "positions_A": [[-0.409, 1.3, 21.231], [-0.405, 1.269, 18.424], [-0.392, 3.625, 22.488], [-0.383, 3.543, 17.016], [-2.403, 4.765, 21.204], [-2.397, 4.709, 18.385], [-2.4, 7.077, 22.488], [-2.474, 7.009, 17.019], [-4.411, 8.245, 21.232], [-4.405, 8.239, 18.424], [-4.413, 10.559, 22.513], [-4.411, 10.543, 17.083], [3.599, 1.307, 21.229], [3.589, 1.294, 18.42], [3.602, 3.633, 22.485], [3.693, 3.586, 17.022], [1.603, 4.757, 21.166], [1.632, 4.709, 18.334], [1.594, 7.088, 22.412], [1.597, 7.081, 17.061], [-0.43, 8.25, 21.166], [-0.475, 8.236, 18.334], [-0.411, 10.54, 22.492], [-0.462, 10.56, 17.007], [7.595, 1.301, 21.209], [7.56, 1.296, 18.39], [7.607, 3.618, 22.488], [7.609, 3.598, 17.04], [5.609, 4.788, 21.206], [5.644, 4.802, 18.386], [5.588, 7.098, 22.492], [5.641, 7.123, 17.011], [3.613, 8.262, 21.169], [3.634, 8.292, 18.338], [3.586, 10.553, 22.492], [3.577, 10.631, 17.017], [-3.473, 9.306, 14.054], [-3.16, 6.573, 14.261], [-0.934, 8.221, 13.999], [1.277, 9.848, 14.027], [-0.628, 5.495, 14.021], [1.58, 7.122, 14.392], [3.791, 8.748, 14.003], [-0.318, 2.746, 14.266], [1.884, 4.394, 13.997], [4.094, 6.02, 14.026], [6.322, 7.671, 14.238], [-0.011, -0.001, 14.052], [2.215, 1.654, 14.047], [4.425, 3.295, 14.266], [6.64, 4.94, 14.038], [4.744, 0.544, 14.234], [6.948, 2.184, 14.048], [9.183, 3.833, 14.042], [9.484, 1.092, 14.234], [1.582, 0.183, 11.727], [-4.113, 7.854, 11.727], [-1.898, 9.498, 11.727], [6.327, 0.731, 11.727], [-1.582, 6.758, 11.727], [0.633, 8.402, 11.727], [2.847, 10.046, 11.727], [-1.265, 4.018, 11.727], [0.949, 5.662, 11.727], [3.164, 7.306, 11.727], [5.378, 8.95, 11.727], [11.072, 1.278, 11.727], [1.265, 2.922, 11.727], [3.48, 4.566, 11.727], [5.694, 6.21, 11.727], [3.796, 1.826, 11.727], [6.011, 3.47, 11.727], [8.225, 5.114, 11.727], [8.542, 2.374, 11.727], [0.633, 1.461, 9.368], [-5.062, 9.132, 9.368], [3.164, 0.365, 9.368], [5.378, 2.009, 9.368], [-2.531, 8.036, 9.368], [-0.316, 9.68, 9.368], [7.909, 0.913, 9.368], [-2.214, 5.297, 9.368], [0.0, 6.941, 9.368], [2.214, 8.584, 9.368], [4.429, 10.228, 9.368], [10.123, 2.557, 9.368], [0.316, 4.201, 9.368], [2.531, 5.845, 9.368], [4.745, 7.488, 9.368], [2.847, 3.105, 9.368], [5.062, 4.749, 9.368], [7.276, 6.393, 9.368], [7.592, 3.653, 9.368], [-0.316, 2.74, 7.0], [0.0, 0.0, 7.0], [2.214, 1.644, 7.0], [4.429, 3.288, 7.0], [-3.48, 9.315, 7.0], [4.745, 0.548, 7.0], [6.96, 2.192, 7.0], [-3.164, 6.575, 7.0], [-0.949, 8.219, 7.0], [1.265, 9.863, 7.0], [9.491, 1.096, 7.0], [9.174, 3.836, 7.0], [-0.633, 5.479, 7.0], [1.582, 7.123, 7.0], [3.796, 8.767, 7.0], [1.898, 4.384, 7.0], [4.113, 6.027, 7.0], [6.327, 7.671, 7.0], [6.643, 4.931, 7.0]]}, "structure_after_dft": {"cell_A": [[12.021, 0.0, 0.0], [-6.011, 10.411, 0.0], [0.0, 0.0, 29.513]], "symbols": ["In", "In", "Se", "Se", "In", "In", "Se", "Se", "In", "In", "Se", "Se", "In", "In", "Se", "Se", "In", "In", "Se", "Se", "In", "In", "Se", "Se", "In", "In", "Se", "Se", "In", "In", "Se", "Se", "In", "In", "Se", "Se", "Al", "Al", "Al", "Al", "Al", "Al", "Al", "Al", "Al", "Al", "Al", "Al", "Al", "Al", "Al", "Al", "Al", "Al", "Al", "Al", "Al", "Al", "Al", "Al", "Al", "Al", "Al", "Al", "Al", "Al", "Al", "Al", "Al", "Al", "Al", "Al", "Al", "Al", "Al", "Al", "Al", "Al", "Al", "Al", "Al", "Al", "Al", "Al", "Al", "Al", "Al", "Al", "Al", "Al", "Al", "Al", "Al", "Al", "Al", "Al", "Al", "Al", "Al", "Al", "Al", "Al", "Al", "Al", "Al", "Al", "Al", "Al", "Al", "Al", "Al", "Al"], "positions_A": [[-0.412, 1.288, 21.334], [-0.412, 1.285, 18.544], [-0.402, 3.609, 22.593], [-0.41, 3.587, 17.216], [-2.415, 4.757, 21.328], [-2.411, 4.751, 18.535], [-2.407, 7.075, 22.593], [-2.433, 7.058, 17.217], [-4.418, 8.233, 21.333], [-4.413, 8.236, 18.544], [-4.42, 10.545, 22.61], [-4.418, 10.547, 17.236], [3.592, 1.292, 21.334], [3.591, 1.296, 18.544], [3.589, 3.613, 22.593], [3.623, 3.601, 17.218], [1.593, 4.763, 21.296], [1.599, 4.768, 18.494], [1.59, 7.074, 22.575], [1.591, 7.079, 17.154], [-0.412, 8.229, 21.298], [-0.413, 8.225, 18.497], [-0.415, 10.534, 22.595], [-0.426, 10.555, 17.22], [7.598, 1.292, 21.331], [7.59, 1.295, 18.54], [7.602, 3.605, 22.609], [7.603, 3.605, 17.23], [5.602, 4.764, 21.329], [5.609, 4.774, 18.538], [5.59, 7.082, 22.594], [5.612, 7.087, 17.22], [3.592, 8.232, 21.3], [3.587, 8.237, 18.499], [3.591, 10.537, 22.595], [3.587, 10.57, 17.221], [-3.475, 9.311, 13.989], [-3.171, 6.569, 14.025], [-0.946, 8.222, 13.972], [1.271, 9.86, 13.98], [-0.633, 5.485, 13.978], [1.581, 7.124, 14.11], [3.797, 8.762, 13.973], [-0.315, 2.733, 14.03], [1.894, 4.384, 13.97], [4.107, 6.023, 13.979], [6.332, 7.677, 14.023], [-0.006, -0.002, 13.988], [2.214, 1.649, 13.987], [4.436, 3.286, 14.032], [6.639, 4.935, 13.984], [4.736, 0.551, 14.02], [6.956, 2.186, 13.986], [9.18, 3.837, 13.984], [9.488, 1.106, 14.02], [1.582, 0.183, 11.65], [-4.113, 7.854, 11.65], [-1.898, 9.498, 11.65], [6.327, 0.731, 11.65], [-1.582, 6.758, 11.65], [0.633, 8.402, 11.65], [2.847, 10.046, 11.65], [-1.265, 4.018, 11.65], [0.949, 5.662, 11.65], [3.164, 7.306, 11.65], [5.378, 8.95, 11.65], [11.072, 1.278, 11.65], [1.265, 2.922, 11.65], [3.48, 4.566, 11.65], [5.694, 6.21, 11.65], [3.796, 1.826, 11.65], [6.011, 3.47, 11.65], [8.225, 5.114, 11.65], [8.542, 2.374, 11.65], [0.633, 1.461, 9.324], [-5.062, 9.132, 9.324], [3.164, 0.365, 9.324], [5.378, 2.009, 9.324], [-2.531, 8.036, 9.324], [-0.316, 9.68, 9.324], [7.909, 0.913, 9.324], [-2.214, 5.297, 9.324], [0.0, 6.941, 9.324], [2.214, 8.584, 9.324], [4.429, 10.228, 9.324], [10.123, 2.557, 9.324], [0.316, 4.201, 9.324], [2.531, 5.845, 9.324], [4.745, 7.488, 9.324], [2.847, 3.105, 9.324], [5.062, 4.749, 9.324], [7.276, 6.393, 9.324], [7.592, 3.653, 9.324], [-0.316, 2.74, 6.977], [0.0, 0.0, 6.977], [2.214, 1.644, 6.977], [4.429, 3.288, 6.977], [-3.48, 9.315, 6.977], [4.745, 0.548, 6.977], [6.96, 2.192, 6.977], [-3.164, 6.575, 6.977], [-0.949, 8.219, 6.977], [1.265, 9.863, 6.977], [9.491, 1.096, 6.977], [9.174, 3.836, 6.977], [-0.633, 5.479, 6.977], [1.582, 7.123, 6.977], [3.796, 8.767, 6.977], [1.898, 4.384, 6.977], [4.113, 6.027, 6.977], [6.327, 7.671, 6.977], [6.643, 4.931, 6.977]]}}, {"contact_thickness": "5 planes", "contact_strains": [-0.0222, -0.0222], "area_A2": 125.15, "weight": 0.5, "values": {"electron_barrier_eV": 0.239, "hole_barrier_eV": 2.173, "work_function_of_slab_underside_eV": 4.203, "vacuum_level_change_on_adding_sheet_eV": 0.119, "rigid_work_of_separation_J_per_m2": 0.341, "spacing_between_outer_planes_A": 3.265}, "largest_force_eV_per_A": 0.039, "structure_from_learned_potential": {"cell_A": [[12.021, 0.0, 0.0], [-6.011, 10.411, 0.0], [0.0, 0.0, 31.849]], "symbols": ["In", "In", "Se", "Se", "In", "In", "Se", "Se", "In", "In", "Se", "Se", "In", "In", "Se", "Se", "In", "In", "Se", "Se", "In", "In", "Se", "Se", "In", "In", "Se", "Se", "In", "In", "Se", "Se", "In", "In", "Se", "Se", "Al", "Al", "Al", "Al", "Al", "Al", "Al", "Al", "Al", "Al", "Al", "Al", "Al", "Al", "Al", "Al", "Al", "Al", "Al", "Al", "Al", "Al", "Al", "Al", "Al", "Al", "Al", "Al", "Al", "Al", "Al", "Al", "Al", "Al", "Al", "Al", "Al", "Al", "Al", "Al", "Al", "Al", "Al", "Al", "Al", "Al", "Al", "Al", "Al", "Al", "Al", "Al", "Al", "Al", "Al", "Al", "Al", "Al", "Al", "Al", "Al", "Al", "Al", "Al", "Al", "Al", "Al", "Al", "Al", "Al", "Al", "Al", "Al", "Al", "Al", "Al", "Al", "Al", "Al", "Al", "Al", "Al", "Al", "Al", "Al", "Al", "Al", "Al", "Al", "Al", "Al", "Al", "Al", "Al", "Al"], "positions_A": [[-0.41, 1.3, 23.567], [-0.405, 1.267, 20.76], [-0.391, 3.625, 24.823], [-0.381, 3.54, 19.35], [-2.403, 4.764, 23.539], [-2.395, 4.706, 20.72], [-2.399, 7.076, 24.823], [-2.476, 7.006, 19.353], [-4.411, 8.244, 23.568], [-4.404, 8.238, 20.76], [-4.414, 10.559, 24.849], [-4.411, 10.543, 19.42], [3.599, 1.308, 23.565], [3.589, 1.294, 20.757], [3.602, 3.634, 24.821], [3.696, 3.585, 19.356], [1.603, 4.756, 23.499], [1.634, 4.706, 20.667], [1.593, 7.088, 24.743], [1.597, 7.081, 19.398], [-0.432, 8.251, 23.499], [-0.478, 8.236, 20.667], [-0.411, 10.54, 24.828], [-0.465, 10.56, 19.34], [7.594, 1.301, 23.544], [7.556, 1.295, 20.725], [7.607, 3.618, 24.822], [7.609, 3.597, 19.376], [5.609, 4.788, 23.541], [5.645, 4.804, 20.721], [5.587, 7.098, 24.827], [5.643, 7.125, 19.344], [3.614, 8.262, 23.502], [3.635, 8.294, 20.671], [3.585, 10.553, 24.827], [3.576, 10.634, 19.351], [-3.474, 9.303, 16.387], [-3.159, 6.572, 16.602], [-0.934, 8.22, 16.328], [1.277, 9.845, 16.356], [-0.629, 5.494, 16.35], [1.58, 7.12, 16.738], [3.791, 8.745, 16.332], [-0.318, 2.745, 16.608], [1.883, 4.392, 16.326], [4.092, 6.018, 16.355], [6.321, 7.668, 16.579], [-0.012, -0.002, 16.384], [2.215, 1.652, 16.379], [4.424, 3.293, 16.608], [6.64, 4.938, 16.37], [4.744, 0.542, 16.574], [6.948, 2.182, 16.38], [9.182, 3.831, 16.374], [9.484, 1.089, 16.574], [1.582, 0.183, 14.064], [-4.113, 7.854, 14.064], [-1.898, 9.498, 14.064], [6.327, 0.731, 14.064], [-1.582, 6.758, 14.064], [0.633, 8.402, 14.064], [2.847, 10.046, 14.064], [-1.265, 4.018, 14.064], [0.949, 5.662, 14.064], [3.164, 7.306, 14.064], [5.378, 8.95, 14.064], [11.072, 1.278, 14.064], [1.265, 2.922, 14.064], [3.48, 4.566, 14.064], [5.694, 6.21, 14.064], [3.796, 1.826, 14.064], [6.011, 3.47, 14.064], [8.225, 5.114, 14.064], [8.542, 2.374, 14.064], [0.633, 1.461, 11.721], [-5.062, 9.132, 11.721], [3.164, 0.365, 11.721], [5.378, 2.009, 11.721], [-2.531, 8.036, 11.721], [-0.316, 9.68, 11.721], [7.909, 0.913, 11.721], [-2.214, 5.297, 11.721], [0.0, 6.941, 11.721], [2.214, 8.584, 11.721], [4.429, 10.228, 11.721], [10.123, 2.557, 11.721], [0.316, 4.201, 11.721], [2.531, 5.845, 11.721], [4.745, 7.488, 11.721], [2.847, 3.105, 11.721], [5.062, 4.749, 11.721], [7.276, 6.393, 11.721], [7.592, 3.653, 11.721], [-0.316, 2.74, 9.364], [0.0, 0.0, 9.364], [2.214, 1.644, 9.364], [4.429, 3.288, 9.364], [-3.48, 9.315, 9.364], [4.745, 0.548, 9.364], [6.96, 2.192, 9.364], [-3.164, 6.575, 9.364], [-0.949, 8.219, 9.364], [1.265, 9.863, 9.364], [9.491, 1.096, 9.364], [9.174, 3.836, 9.364], [-0.633, 5.479, 9.364], [1.582, 7.123, 9.364], [3.796, 8.767, 9.364], [1.898, 4.384, 9.364], [4.113, 6.027, 9.364], [6.327, 7.671, 9.364], [6.643, 4.931, 9.364], [-1.265, 4.018, 7.0], [11.072, 1.278, 7.0], [1.265, 2.922, 7.0], [3.48, 4.566, 7.0], [1.582, 0.183, 7.0], [3.796, 1.826, 7.0], [6.011, 3.47, 7.0], [-4.113, 7.854, 7.0], [-1.898, 9.498, 7.0], [6.327, 0.731, 7.0], [8.542, 2.374, 7.0], [8.225, 5.114, 7.0], [-1.582, 6.758, 7.0], [0.633, 8.402, 7.0], [2.847, 10.046, 7.0], [0.949, 5.662, 7.0], [3.164, 7.306, 7.0], [5.378, 8.95, 7.0], [5.694, 6.21, 7.0]]}, "structure_after_dft": {"cell_A": [[12.021, 0.0, 0.0], [-6.011, 10.411, 0.0], [0.0, 0.0, 31.849]], "symbols": ["In", "In", "Se", "Se", "In", "In", "Se", "Se", "In", "In", "Se", "Se", "In", "In", "Se", "Se", "In", "In", "Se", "Se", "In", "In", "Se", "Se", "In", "In", "Se", "Se", "In", "In", "Se", "Se", "In", "In", "Se", "Se", "Al", "Al", "Al", "Al", "Al", "Al", "Al", "Al", "Al", "Al", "Al", "Al", "Al", "Al", "Al", "Al", "Al", "Al", "Al", "Al", "Al", "Al", "Al", "Al", "Al", "Al", "Al", "Al", "Al", "Al", "Al", "Al", "Al", "Al", "Al", "Al", "Al", "Al", "Al", "Al", "Al", "Al", "Al", "Al", "Al", "Al", "Al", "Al", "Al", "Al", "Al", "Al", "Al", "Al", "Al", "Al", "Al", "Al", "Al", "Al", "Al", "Al", "Al", "Al", "Al", "Al", "Al", "Al", "Al", "Al", "Al", "Al", "Al", "Al", "Al", "Al", "Al", "Al", "Al", "Al", "Al", "Al", "Al", "Al", "Al", "Al", "Al", "Al", "Al", "Al", "Al", "Al", "Al", "Al", "Al"], "positions_A": [[-0.412, 1.291, 23.718], [-0.413, 1.284, 20.934], [-0.402, 3.611, 24.979], [-0.412, 3.589, 19.618], [-2.415, 4.76, 23.713], [-2.413, 4.751, 20.927], [-2.408, 7.077, 24.979], [-2.432, 7.06, 19.618], [-4.418, 8.235, 23.718], [-4.417, 8.234, 20.934], [-4.418, 10.547, 24.993], [-4.42, 10.545, 19.632], [3.593, 1.294, 23.717], [3.588, 1.298, 20.932], [3.59, 3.614, 24.979], [3.614, 3.604, 19.615], [1.593, 4.767, 23.686], [1.598, 4.766, 20.892], [1.591, 7.077, 24.966], [1.589, 7.079, 19.568], [-0.411, 8.232, 23.687], [-0.415, 8.229, 20.894], [-0.414, 10.538, 24.98], [-0.426, 10.556, 19.618], [7.599, 1.295, 23.716], [7.591, 1.294, 20.931], [7.603, 3.607, 24.994], [7.6, 3.605, 19.631], [5.602, 4.765, 23.714], [5.602, 4.771, 20.928], [5.591, 7.083, 24.98], [5.608, 7.083, 19.618], [3.592, 8.234, 23.689], [3.59, 8.236, 20.896], [3.592, 10.54, 24.981], [3.587, 10.566, 19.62], [-3.474, 9.312, 16.339], [-3.166, 6.572, 16.378], [-0.943, 8.222, 16.327], [1.272, 9.86, 16.333], [-0.631, 5.485, 16.331], [1.583, 7.123, 16.444], [3.798, 8.762, 16.329], [-0.314, 2.735, 16.379], [1.895, 4.386, 16.328], [4.109, 6.024, 16.334], [6.335, 7.677, 16.36], [-0.004, -0.0, 16.338], [2.215, 1.649, 16.338], [4.439, 3.285, 16.361], [6.642, 4.935, 16.337], [4.74, 0.55, 16.368], [6.962, 2.186, 16.338], [9.181, 3.838, 16.335], [9.491, 1.103, 16.37], [1.582, 0.183, 13.977], [-4.113, 7.854, 13.977], [-1.898, 9.498, 13.977], [6.327, 0.731, 13.977], [-1.582, 6.758, 13.977], [0.633, 8.402, 13.977], [2.847, 10.046, 13.977], [-1.265, 4.018, 13.977], [0.949, 5.662, 13.977], [3.164, 7.306, 13.977], [5.378, 8.95, 13.977], [11.072, 1.278, 13.977], [1.265, 2.922, 13.977], [3.48, 4.566, 13.977], [5.694, 6.21, 13.977], [3.796, 1.826, 13.977], [6.011, 3.47, 13.977], [8.225, 5.114, 13.977], [8.542, 2.374, 13.977], [0.633, 1.461, 11.647], [-5.062, 9.132, 11.647], [3.164, 0.365, 11.647], [5.378, 2.009, 11.647], [-2.531, 8.036, 11.647], [-0.316, 9.68, 11.647], [7.909, 0.913, 11.647], [-2.214, 5.297, 11.647], [0.0, 6.941, 11.647], [2.214, 8.584, 11.647], [4.429, 10.228, 11.647], [10.123, 2.557, 11.647], [0.316, 4.201, 11.647], [2.531, 5.845, 11.647], [4.745, 7.488, 11.647], [2.847, 3.105, 11.647], [5.062, 4.749, 11.647], [7.276, 6.393, 11.647], [7.592, 3.653, 11.647], [-0.316, 2.74, 9.312], [0.0, 0.0, 9.312], [2.214, 1.644, 9.312], [4.429, 3.288, 9.312], [-3.48, 9.315, 9.312], [4.745, 0.548, 9.312], [6.96, 2.192, 9.312], [-3.164, 6.575, 9.312], [-0.949, 8.219, 9.312], [1.265, 9.863, 9.312], [9.491, 1.096, 9.312], [9.174, 3.836, 9.312], [-0.633, 5.479, 9.312], [1.582, 7.123, 9.312], [3.796, 8.767, 9.312], [1.898, 4.384, 9.312], [4.113, 6.027, 9.312], [6.327, 7.671, 9.312], [6.643, 4.931, 9.312], [-1.265, 4.018, 6.94], [11.072, 1.278, 6.94], [1.265, 2.922, 6.94], [3.48, 4.566, 6.94], [1.582, 0.183, 6.94], [3.796, 1.826, 6.94], [6.011, 3.47, 6.94], [-4.113, 7.854, 6.94], [-1.898, 9.498, 6.94], [6.327, 0.731, 6.94], [8.542, 2.374, 6.94], [8.225, 5.114, 6.94], [-1.582, 6.758, 6.94], [0.633, 8.402, 6.94], [2.847, 10.046, 6.94], [0.949, 5.662, 6.94], [3.164, 7.306, 6.94], [5.378, 8.95, 6.94], [5.694, 6.21, 6.94]]}}], "notes_on_the_results": {"notes": ["in the slab's own method the sheet's conduction edge lies at +0.06 eV from the Fermi level, so with 0.1 eV of smearing electrons enter that band and hold the Fermi level there; the electron barrier uses HSE06's edge with its spin–orbit shift, which lies at +0.15 eV from that one"]}, "run_times": ["starting structure from the learned potential PET-MAD, 2 runs (112 to 131 atoms): 38 to 47 s each on 16 vCPUs (AMD EPYC).", "r²SCAN+rVV10 relaxation in our DFT code, 2 runs (112 to 131 atoms): 234 to 443 s each on 60 vCPUs (AMD EPYC).", "r²SCAN+rVV10 single point in our DFT code, 2 runs (112 to 131 atoms): 84 to 117 s each on 60 vCPUs (AMD EPYC).", "r²SCAN+rVV10 single points on the whole and its two parts in our DFT code, 2 runs (112 to 131 atoms): 96 to 108 s each on 60 vCPUs (AMD EPYC)."]}